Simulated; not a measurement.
{"formula": "K2Ca6Si4O15", "space_group": "P2/c", "property": "point defect", "of": {"defect": "Al on Si's site", "site": ["Si", "4g", 0.2241, 0.2114, 0.2369]}, "method": {"name": "r²SCAN supercell at one k-point, searched from several starting structures in PBEsol, corrected for its size, and set against HSE06's band edges", "program": "VASP 6.6.1, with our DFT code for the band edges and the permittivity, and pydefect 0.10.1 for the correction", "known_error": "Twenty-four acceptors' levels were 0.26 eV from measured ones on average, and mostly too deep; formation energies were 0.5 eV off for Schottky and Frenkel pairs, nearly all in halides, and a like calculation of neutral oxygen vacancies was 0.8 eV off."}, "notes": ["Charges from +1 to −1 were calculated, in a supercell of 108 atoms whose images lie 9.2 Å apart. There, at one mean-value k-point, away from Γ, VASP relaxed eleven defect structures with PBEsol, and then, with r²SCAN, the best at each charge that the defect held. A relaxation stops, often at its first step in the second functional, once it is predicted to gain under 4 meV more in the first or 8 meV in the second, and that gain is counted. One that runs out of steps may have up to 50 meV left. The size correction (after Kumagai and Oba) uses a static permittivity of 8.8 to 10.5 by axis. Of two sites it is on the one that is lowest at a charge of −1, by 0.39 eV in PBEsol. Its other charges were started only there, and on another site its levels may differ.", "The remaining notes are on the crystal's structure and ground state.", "The gap in r²SCAN is typically 20 to 30% too narrow, by our tests."], "caution": "Some of these results are doubtful; see the notes after them.", "structure": {"cell": {"a": 7.381, "b": 5.544, "c": 17.156, "beta": 90.33}, "sites": [["K", "4g", 0.0265, 0.2474, 0.417], ["Ca", "2e", 0, 0.7034, 0.25], ["Ca", "2f", 0.5, 0.6505, 0.25], ["Ca", "4g", 0.2455, 0.261, 0.5909], ["Ca", "4g", 0.4898, 0.2342, 0.4194], ["Si", "4g", 0.2241, 0.2114, 0.2369], ["Si", "4g", 0.2673, 0.2492, 0.9341], ["O", "2e", 0, 0.2574, 0.25], ["O", "4g", 0.0726, 0.252, 0.8876], ["O", "4g", 0.2464, 0.072, 0.7156], ["O", "4g", 0.2751, 0.0256, 0.9979], ["O", "4g", 0.2732, 0.3903, 0.1646], ["O", "4g", 0.2935, 0.4937, 0.9867], ["O", "4g", 0.3224, 0.3141, 0.3129], ["O", "4g", 0.4473, 0.2075, 0.8806]], "relaxed_in": "r²SCAN", "starting_structure": "a calculated one from the Open Quantum Materials Database"}, "values": {"host_band_gap_eV": 6.66, "stable_charges": [0, -1], "transition_levels": [{"charges": "0/-1", "above_valence_band_eV": 1.29, "below_conduction_band_eV": 5.37}], "formation_energy_with_fermi_level_at_valence_band_top_eV": {"+1": 1.74, "0": 1.66, "-1": 2.95}, "formation_energy_with_fermi_level_in_mid_gap_eV": -0.38, "growth_for_these_energies": {"favours_the_defect": "most", "chemical_potentials_from_elements_at_0_K_eV": {"Al": -7.11, "Si": -8.21}, "in_equilibrium_with": ["O₂ gas at 1000 K and 1 bar", "solid Ca₂SiO₄ from the Materials Project", "solid CaO from the Materials Project", "solid KAlO₂ from the Materials Project"]}, "unpaired_electrons": {"0": 1, "-1": 0}, "capture_of_a_carrier": {"charge_before": 0, "captures": "electron", "zero_phonon_line_eV": 5.37, "relaxation_energy_eV": 0.91, "mean_phonon_energy_meV": 67, "huang_rhys_factor": 13.7, "classical_barrier_to_nonradiative_capture_eV": 5.45, "emission_peak_if_radiative_eV": 4.46, "emission_width_at_300_K_eV": 0.63}}, "ground_state": {"method": "r²SCAN", "program": "our DFT code", "energy_above_hull_meV_per_atom": 0, "magnetic_order": "none"}, "notes_on_the_results": {"notes": ["Aligned by the mean electrostatic potential, HSE06's valence-band top lies 0.80 eV below r²SCAN's, and its conduction-band bottom 0.21 eV above r²SCAN's, whose gap is 5.65 eV with the supercell's settings. Unless it is said below, a deep level stays put while those edges move, so its depth changes by that edge's shift.", "No positive state was found to be stable in the gap (though the crossing (+1/0) lies only 0.08 eV inside the valence band).", "At a charge of −1, it has 4 O at 1.71 to 1.80 Å, where Si had 4 O at 1.59 to 1.69 Å. At a charge of 0, with one unpaired electron and 52% of the atoms' spin on one O, it has 4 O at 1.72 to 1.78 Å, where Si had 4 O at 1.59 to 1.69 Å.", "At a charge of +1 it or the atoms near it can rearrange, but the best such structure that was found misses being stable by 0.08 eV where it comes nearest: it has 4 O at 1.67 to 1.78 Å, where Si had 4 O at 1.59 to 1.69 Å, and lies 0.3 Å off the site, and one O atom has moved 1.0 Å off its site, and two O have formed a bond of 1.56 Å.", "At a charge of 0 the defect can capture an electron from the conduction-band bottom, which frees 5.37 eV. The atoms then move, by 1.9 amu^½ Å in mass-weighted distance, and give 0.91 eV to phonons, so the emission peaks at 4.46 eV. Of that relaxation, 0.33 eV is the correction for the cell's size, mostly for the ions' polarisation beyond it. The motion and its forces are only those within the cell. By the forces that set off that motion, the phonons' mean energy is 67 meV, and so the Huang–Rhys factor is 14. That makes the band 0.58 eV wide at half its height in the cold, and 0.63 eV at 300 K. The two states' parabolas cross 5.5 eV up, which is the classical barrier to capture without light. Any error in HSE06's gap passes into these energies. Stiff modes rule the phonons' mean energy, so the Huang–Rhys factor is a lower bound. The electron is taken from its band's edge, though by this method it first traps itself in this crystal, by 0.37 eV, which would lower the zero-phonon line by as much. In our tests in GaN, this method's emission peaks were 0.15 to 0.9 eV too low.", "O₂ is taken as no richer than at 1000 K and 1 bar, and all else is at 0 K. With the Fermi level less than 3.71 eV below the conduction-band bottom its energy is below zero, so it would form until it had pushed the Fermi level back.", "Only the nearest neighbours are listed, so longer bonds may be left out. HSE06 often makes so wide a gap too narrow, by a few tenths of an eV or, in the widest, by over 2 eV, so levels may lie further from one edge or both than is given, and one just inside the true gap may be missed. The edges' error also passes into the formation energies of charged states, and of those with a shallow or localised carrier."]}, "run_times": {"this_property": ["Our DFT code, r²SCAN single point (54 atoms, 12 k-points): 25 s on 4 vCPUs (AMD EPYC).", "Our DFT code, HSE06 single point with band energies (54 atoms, 8 k-points, bands at 3 k-points): 7.2 min on 16 vCPUs (AMD EPYC).", "Our DFT code, r²SCAN single point with band energies (54 atoms, 24 k-points, bands at 4 k-points): 17 s on 16 vCPUs (AMD EPYC).", "Our DFT code, r²SCAN DFPT Γ-point phonons, permittivity and Born charges with their ground state (54 atoms, 12 k-points, further k-points of its own for the field's response): 3.1 min on 16 vCPUs (AMD EPYC).", "pydefect, finite-size charge corrections, 12 runs: 3 to 6 s each on 4 vCPUs, summing to 49 s.", "Its runs, timed or not, include those on the perfect crystal, and any on an element, but not those behind its hull of competing phases."]}}